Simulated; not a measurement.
{"formula": "Ti5Si3C", "space_group": "P6_3/mcm", "property": "phonon-limited electrical resistivity", "method": {"name": "Harmonic phonons and their coupling to the electrons by linear response in r²SCAN, without spin–orbit coupling, and then the Boltzmann equation, whose result our own script scales to the converged plasma energy", "program": "dft", "known_error": "In our tests it gave 0.35 to 1.6 times the measured resistivities of 37 compounds, and typically 0.85 times."}, "notes": ["The mesh of phonons stands for a supercell 15 Å wide. The electrons' smearing of 0.4 eV, with which the phonons were calculated, can hide a weak charge-density wave. For the sums over the Fermi surface, the phonons and their coupling were interpolated onto a much denser mesh.", "The resistivity that is given without an axis is the inverse of the conductivity's mean over directions, the mean free path is a mean too, and the plasma energy a root mean square.", "In our tests on 20 superconductors, λ in r²SCAN was typically 1.5 times the value inferred from experiment."], "caution": "Some of these results are doubtful; see the notes after them.", "structure": {"cell": {"a": 7.448, "c": 5.16}, "sites": [["Ti", "4d", "1/3", "2/3", 0], ["Ti", "6g", 0.2312, 0, 0.25], ["Si", "6g", 0.5932, 0, 0.25], ["C", "2b", 0, 0, 0]], "relaxed_in": "r²SCAN", "starting_structure": "a calculated one from the Materials Project"}, "values": {"resistivity_300K_microohm_cm": 61, "resistivity_by_axis_300K_microohm_cm": {"a": 89, "c": 37}, "resistivity_rise_300K_percent_per_K": 0.39, "resistivity_77K_microohm_cm": 8.1, "resistivity_of_8nm_wire_along_best_of_three_axes_300K_microohm_cm": 45, "current_weighted_mean_free_path_300K_nm": 2.9, "drude_lifetime_300K_fs": 8.0, "electronic_thermal_conductivity_by_wiedemann_franz_300K_W_per_m_K": 12, "plasma_energy_eV": 3.2, "plasma_energy_by_axis_eV": {"a": 2.6, "c": 4.0}, "root_mean_square_fermi_speed_1e6_m_per_s": 0.31, "states_of_both_spins_at_fermi_level_per_eV_per_atom": 0.55, "electron_phonon_coupling_lambda": 0.61, "transport_electron_phonon_coupling": 0.58, "phonon_energy_below_which_half_of_the_transport_coupling_lies_meV": 20, "phonon_energy_below_which_half_of_the_resistivity_at_77K_lies_meV": 12}, "ground_state": {"method": "r²SCAN", "program": "dft", "energy_above_hull_meV_per_atom": 0, "magnetic_order": "none"}, "notes_on_the_results": {"notes": ["In μΩ cm, the resistivity is 1207 times the transport coupling, λ_tr, over the square of the plasma energy in eV, times 0.91 for how fully 300 K excites the phonons, and times 0.95 for the rest: the current favours the states that scatter least, and the bands change within kT of the Fermi level. The rise with temperature and the value at 77 K are by Ziman's formula, which at 77 K lay 10 to 80% above the full Boltzmann equation in our tests.", "The mean free path is so short that a real crystal's resistivity would begin to saturate, below the value given. The wire is a square one along c, the best of three directions at right angles, whose walls scatter every electron diffusely. Wires in other directions may differ: in our two tests on cubic metals, they gave up to 7% more in NiAl, and about twice as much in ReO₃.", "The mean free path isn't scaled to the converged plasma energy, and its convergence with the mesh for the Fermi surface wasn't checked. With an eighth of the points on the mesh for the Fermi surface, the resistivity comes out within 1%, and the wire's differs by 1%. The full mesh's density of states is within 3% of the converged one. The phonons' own mesh wasn't refined. At q = (0, 0, 0.5) and q = (0.5, 0, 0.5) in the reciprocal axes of the cell that is given, where a distortion would double the primitive cell, the phonons are merely interpolated, so an instability there could be missed."]}, "run_times": {"this_property": ["r²SCAN single point, 2 runs (18 atoms): 10 s (45 k-points) and 57 s (490 k-points) on 4 vCPUs (Intel Xeon).", "r²SCAN relaxation (18 atoms, 175 k-points, 5 steps): 8 s on 16 vCPUs (Intel Xeon).", "r²SCAN DFPT electron–phonon coupling with its ground state, Boltzmann resistivity and Eliashberg equations (18 atoms, 96 k-points, 12-point q-mesh, 2,592-point fine k- and q-mesh): 25 min on 60 vCPUs (Intel Xeon).", "Together these used 25 vCPU-hours."]}}